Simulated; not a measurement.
{"formula": "YBi2", "space_group": "Pnma", "property": "optical response and colour of a metal", "method": {"name": "r²SCAN+rVV10", "program": "dft", "known_error": "In our tests on 21 metals, its reflectance near 633 nm missed the measured one by 4 percentage points in the median, but by 19 to 28 in copper, TiN and AuAl₂, and in an earlier test by 38 in VN."}, "notes": ["The spectrum is that of independent particles, without local fields or spin–orbit coupling. The free electrons' damping isn't calculated, but taken as 0.1 eV. The transitions between bands are smeared by 0.1 eV, and their lifetimes, which would smooth peaks and dips, are left out.", "A reflectance is a flat surface's at normal incidence, and the colour is that of its mirror reflection in daylight. They and ε are means over polarisations. The film is free-standing and has that mean ε, and the sunlight is AM1.5G. The sphere is far smaller than the wavelength, and a value for a range is a mean over photon energy.", "The lowest plasmon is taken as the first energy at which ε₁ rises through zero with an ε₂ under 2, or under 5 if that zero is sharp. The strongest peak of energy loss can lie far higher. Over 8 eV ε₁ often grazes zero, so the plasmon can be many eV wide, and another zero could have counted. Its energy hasn't been tested against measurement."], "values": {"unscreened_plasma_energy_of_free_electrons_eV": 3.11, "least_unscreened_plasma_energy_over_polarisations_eV": 2.31, "polarisation_of_plasmon_and_onset": "along b", "lowest_plasmon_eV": 13.68, "interband_onset_eV": null, "reflectance_percent": {"450 nm": 58, "550 nm": 61, "633 nm": 56, "650 nm": 56}, "permittivity_at_633_nm": {"ε1": 7.8, "ε2": 29}, "interband_ε2": {"0.5 eV": 47, "0.75 eV": 31, "1 eV": 30, "1.25 eV": 27, "1.5 eV": 25, "2 eV": 30, "3 eV": 15, "5 eV": 8.3}, "colour_CIELAB": {"L*": 82, "a*": -4, "b*": 2, "C*": 4}, "sunlight_absorbed_by_an_opaque_piece_percent": 43, "daylight_through_a_10_nm_film_percent": 15, "width_of_hyperbolic_range_eV": 0.0, "absorption_of_a_small_sphere_in_water_um2_per_um3": {"400 to 700 nm": 12, "700 to 1350 nm": 4.3}, "mean_interband_ε2_from_800_to_2500_nm": 30}, "structure": {"cell": {"a": 7.748, "b": 4.279, "c": 10.809}, "sites": [["Y", "4c", 0.219, 0.25, 0.1499], ["Bi", "4c", 0.0909, 0.25, 0.8262], ["Bi", "4c", 0.1332, 0.25, 0.4463]], "relaxed_in": "r²SCAN+rVV10", "starting_structure": "a calculated one from the Alexandria database"}, "ground_state": {"method": "r²SCAN+rVV10", "program": "dft", "energy_above_hull_meV_per_atom": 80, "magnetic_order": "none"}, "notes_on_the_results": {"notes": ["The free electrons' plasma energy is 3.11 eV (3.2 along a, 3.7 along b and 2.3 along c). The plasmon is given for light polarised along b, where the crystal conducts best. That polarisation's ε₁ first rises through zero at 1.30 eV, but with an ε₂ of 25 that is too damped to count as a plasmon. The lowest zero that is sharp, or has little loss, is the plasmon at 13.68 eV.", "Up to 8 eV, the mean ε₂ of the transitions between bands has a local peak of 31 at 2.1 eV. For light polarised along b, the ε₂ of the transitions between bands is already over 1 at 0.3 eV, the lowest energy that is looked at, so no onset is given. A clear window, in which it stays under 1 just above the plasmon, is looked for only where the plasmon lies under 5 eV.", "At 633 nm, depending on the polarisation, it reflects 60% along a, 59% along b and 51% along c, a contrast of 9 points.", "The absorption of a small sphere of it in water has no strong, clear peak between 0.5 and 5 eV, but rises to 64 μm² per μm³ by 5 eV. The sphere's plasmon needs ε₁ near −3.5 and a small ε₂.", "From 0.42 eV to 1.29 eV, ε₁ is negative for one polarisation and positive for another, and that is the widest of several such stretches. But to count as hyperbolic it has to be larger in size than ε₂ in both, and no such range is 0.05 eV wide. Within that stretch it comes nearest at 0.61 eV, where ε is −5.1 + 38i along a, −27 + 56i along b and 13 + 27i along c."]}, "run_times": {"this_property": ["r²SCAN+rVV10 single point with independent-particle optics (12 atoms, 168 k-points, 84-point k-mesh for the optics, 201 bands, k·p interpolation between the k-points): 44 s on 16 vCPUs (AMD EPYC)."]}}